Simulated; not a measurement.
{"formula": "Fe6Rh3N", "space_group": "R-3m", "property": "magnetic ground state among collinear orders", "method": {"name": "r²SCAN", "program": "dft", "known_error": "On metals of V to Ni other than oxides and halides in our tests, it told rightly whether a magnet has a net moment or is an antiferromagnet in 82 of 96, made strong magnets' net moments 14% too large on average, and gave moments to 13 of 22 that have no magnetic order. Its competing phases and elements may have used any of our builds. Put on one zero, their energies agreed within 0.13 meV per atom in nine of ten, but about one magnetic run in fifty ended in another state."}, "notes": ["The moments are spins alone, and a site's is that within a sphere whose radius is about 0.4 of its atom's shortest bond.", "A label such as Fe1 counts that element's sites, in the structure's order.", "Moments that are too large can reverse the polarisation's sign, as they do in iron.", "In our tests r²SCAN made most magnetic metals' net moments too large, a few by over half. A weak moment can be several times too large, and even a large one may not be real."], "caution": "Some of these results are doubtful; see the notes after them.", "structure": {"cell": {"a": 8.019, "c": 13.16}, "sites": [["Fe", "18h", 0.1136, 0.8864, 0.0901], ["Fe", "18h", 0.1125, 0.8875, 0.4134], ["Rh", "18h", 0.1126, 0.8874, 0.7466], ["N", "3a", 0, 0, 0], ["N", "3b", 0, 0, 0.5]], "relaxed_in": "r²SCAN", "starting_structure": "a calculated one from the Alexandria database"}, "values": {"magnetic_order": "ferromagnetic", "kind_of_order_is_decided_in_this_method": true, "net_moment_μB_per_formula_unit": 20.12, "magnetisation_T": 1.92, "site_moments_μB": {"Fe1": 2.94, "Fe2": 2.79, "Rh": 0.85}, "spin_polarisation_at_fermi_level_percent": -43, "list_of_orders": [{"order": "parallel spins", "energy_meV_per_magnetic_atom": 0}, {"order": "spins opposed in 1/3 of the Fe2–Fe2 pairs at 2.59 Å, none of the Fe1–Fe2 pairs at 2.61 Å, none at 2.65 Å, none of the Fe2–Fe2 pairs at 3.87 Å and all of the Fe1–Fe1 pairs at 3.95 Å", "energy_meV_per_magnetic_atom": 13.0}, {"order": "spins opposed in 2/3 of the Fe2–Fe2 pairs at 2.59 Å, none of the Fe1–Fe2 pairs at 2.61 Å, none at 2.65 Å, none of the Fe2–Fe2 pairs at 3.87 Å and none of the Fe1–Fe1 pairs at 3.95 Å", "energy_meV_per_magnetic_atom": 20}, {"order": "spins opposed in all of the Fe2–Fe2 pairs at 2.59 Å, all of the Fe1–Fe2 pairs at 2.61 Å, none at 2.65 Å, all of the Fe2–Fe2 pairs at 3.87 Å and all of the Fe1–Fe1 pairs at 3.95 Å", "energy_meV_per_magnetic_atom": 87}]}, "ground_state": {"method": "r²SCAN", "program": "dft", "energy_above_hull_meV_per_atom": 182}, "notes_on_the_results": {"notes": ["By their coarse meshes of k-points, the list's energies can be several meV off.", "The polarisation is averaged over about 0.1 eV, and is negative since it favours the minority spin.", "The pairs that N bridges at over 140° are Fe–N–Fe at 3.87 Å (180°) and 3.95 Å (180°).", "This is the lowest state found from 13 collinear starts. The list's distances and energies, per Fe, are from rougher runs with fewer k-points, on the structure relaxed from parallel spins. With the two compared states relaxed and with the full k-points, the best other state lies 5.7 meV per Fe higher. The list leaves out further states, from +25 up.", "The ground state leaves out spin–orbit coupling, which is strong on Rh, and can change or remove the moments, and with them the order and any gap."]}}